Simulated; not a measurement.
{"formula": "NiCu", "space_group": "P4/mmm", "property": "surface energy and work function", "of": {"face": "(1 0 0)", "termination": "half a plane of Ni, with Cu at 1.24 Å beneath it as cut"}, "method": {"name": "r²SCAN on a slab", "program": "dft", "known_error": "In our r²SCAN tests on four faces of Fe and Ni, work functions were 0.25 to 1.0 eV too low, and Fe's mean surface energy matched measurement; other magnets' are untested."}, "notes": ["The slab was started in the crystal's magnetic order, and no other was tried at the face.", "The surface stress is rough: in our test on one face of a metal, it went from 0.8 to 1.9 N/m with the mesh and the thickness.", "The moments are sizes, for each element's outermost atoms, however deep those lie. Each is within a sphere whose radius is about 0.4 of its atom's shortest bond, so a change in that bond at the face changes the value by that alone.", "The cut leaves half of one plane on each side, and a face that ends in a whole plane can have very different values.", "The cut breaks 45.6 Ni–Cu (2.49 Å), 11.4 Cu–Cu (2.48 Å) and 11.4 Ni–Ni (2.48 Å) bonds per nm², for the two new faces together.", "The slab is bare and stoichiometric. A learned potential (PET-OMat) chose its cut and starting positions, from which r²SCAN relaxed it. A reconstruction may have been missed, and no other thickness was tried."], "caution": "The crystal's structure or ground state is in some doubt; see the notes after the results.", "values": {"surface_energy_J_per_m2": 2.08, "work_function_eV": 4.5, "tensile_surface_stress_averaged_over_directions_N_per_m": 2.1, "outer_atoms_move_out_from_slab_middle_A": {"Ni": -0.18}, "moment_within_spheres_of_topmost_atoms_μB": {"Ni": 0.78}, "their_moment_within_spheres_in_the_crystal_μB": {"Ni": 0.37}}, "structure": {"cell": {"a": 2.484, "c": 3.531}, "sites": [["Ni", "1a", 0, 0, 0], ["Cu", "1d", 0.5, 0.5, 0.5]], "relaxed_in": "r²SCAN", "starting_structure": "an ordered model of a disordered alloy, made by putting other elements into a structure from the Materials Project or the Crystallography Open Database and relaxing it with the learned potential PET-OMat", "slab": {"atoms": 24, "thickness_A": 14.9, "surface_cell": {"a": 2.48, "b": 7.06, "gamma": 90.0}}}, "ground_state": {"method": "r²SCAN", "program": "dft", "energy_above_hull_meV_per_atom": 80, "magnetic_order": "ferromagnetic"}, "notes_on_the_results": {"notes": ["Another cut of this face gives 2.11 J/m², as the mean of its two sides.", "The remaining notes are on the crystal's structure and ground state.", "Another structure of this formula, one from the Materials Project in space group R-3m, lies 41 meV per atom below the crystal.", "DFT often gives a metal weak moments that the real one lacks, so this one's may not be real."]}, "run_times": {"this_property": ["The learned potential PET-OMat, first guess at the structure, which DFT may not use (2 atoms): 7 s on 4 vCPUs (Intel Xeon).", "The learned potential PET-OMat, screening and relaxations of candidate slabs, 3 runs (at most 96 atoms): from 16 s (1 face) to 43 s (12 faces) on 16 vCPUs, summing to 86 s.", "r²SCAN relaxation in a fixed cell, 4 runs (spin-polarised, cell with vacuum): from 14 s (8 atoms, 225 k-points, 4 steps) to 77 s (24 atoms, 90 k-points, 4 steps) on 16 vCPUs (AMD EPYC), summing to 2.7 min.", "r²SCAN single point, 3 runs (spin-polarised, cell with vacuum): from 39 s (12 atoms, 352 k-points) to 97 s (24 atoms, 176 k-points) on 16 vCPUs (AMD EPYC), summing to 3.2 min.", "r²SCAN single point, 5 runs (spin-polarised): from 19 s (2 atoms, 9,196 k-points) to 56 s (2 atoms, 9,152 k-points) on 4 vCPUs (AMD EPYC), summing to 3.6 min.", "Together these used 2.2 vCPU-hours.", "These runs were for 4 cuts of its faces together."]}}